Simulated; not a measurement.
{"formula": "Na3Y3NpSe8", "space_group": "R-3m", "property": "Bader charges", "method": {"name": "r²SCAN+rVV10, with Bader's analysis of the density", "program": "our DFT code", "known_error": "In our tests on over 100 crystals, our DFT code's and VASP's mean charges of an element differed by 0.01 e in the median, and by about 0.3 e at most, in perchlorates, where our DFT code's match a calculation with all the electrons."}, "notes": ["Sites are numbered by element in the order of the structure's list, and are given only where an element's atoms differ by 0.05 e or more.", "A Bader charge is not an oxidation state: in a salt it's usually smaller, and in an alloy it also counts how the atoms share the space.", "Our own script averages the atoms' charges, and gives any maximum of the density on a bond between two like atoms of a non-metal or metalloid to those atoms.", "The values leave out spin–orbit coupling.", "The remaining notes are on the crystal's structure and ground state.", "A partly filled 5f shell has several states in r²SCAN, and a calculation can end in one that is up to 0.1 eV per atom above the lowest, with another gap and another ranking of the magnetic orders.", "The ground state's moments on neptunium are the spins alone, without the orbital moments that spin–orbit coupling brings. The real moments on neptunium, and their order, may be quite different, or they may vanish.", "r²SCAN puts the filled 5f levels of neptunium too high and the empty ones too low, so the real gap may be much wider than r²SCAN's.", "With spin–orbit coupling a gap in r²SCAN+rVV10 is usually too narrow, so it needn't be nearer the real one than the gap without.", "r²SCAN+rVV10 can choose the wrong magnetic order, or give one to a crystal that really has none."], "caution": "The crystal's structure or ground state is in some doubt; see the notes after the results.", "values": {"mean_charges_e": {"Na": 0.86, "Y": 1.97, "Np": 1.9, "Se": -1.3}, "charges_of_unlike_sites_e": {"Se1": -1.42, "Se2": -1.26}, "mean_basin_volumes_Å3": {"Na": 9.6, "Y": 15.1, "Np": 20.0, "Se": 38.4}}, "structure": {"cell": {"a": 8.235, "c": 20.565}, "sites": [["Na", "9d", 0.5, 0, 0.5], ["Y", "9e", 0.5, 0, 0], ["Np", "3a", 0, 0, 0], ["Se", "6c", 0, 0, 0.2555], ["Se", "18h", 0.1653, 0.8347, 0.0767]], "relaxed_in": "r²SCAN+rVV10", "starting_structure": "a calculated one from the Alexandria database"}, "ground_state": {"method": "r²SCAN+rVV10", "program": "our DFT code", "energy_above_hull_meV_per_atom": 25, "magnetic_order": "antiferromagnetic"}, "notes_on_the_results": {"notes": ["The remaining notes are on the crystal's structure and ground state.", "The ground state's band edges weren't searched for again with spin–orbit coupling, so its gap with that may be too wide."]}, "run_times": {"this_property": ["Our DFT code, r²SCAN+rVV10 single point with Bader charges (30 atoms, 60 k-points, spin-polarised): 2.7 min on 16 vCPUs (Intel Xeon)."]}}